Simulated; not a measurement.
{"material": "amorphous Si₂Y₂O₇ on 4H-SiC", "family": "amorphous insulators on GaN and silicon carbide", "design": {"channel": "4H-SiC", "host": "Y", "guest": "Si", "share": 0.5, "nitrogen": 0}, "what": "one cell of amorphous Si₂Y₂O₇", "formula": "Y20O70Si20", "method": "Quenched from the melt with the learned potential PET-MAD, which also gave the vibrations, and relaxed with its cell in r²SCAN (our DFT code). The gap with vibrations is from one snapshot, so its difference from the gap at rest is noisy. A gap is at Γ. It passes over one filled level for every 20 anions, and up to as many empty ones that are spread over fewer than ten atoms. The optical permittivity is from r²SCAN in VASP.", "check_against_measurements": {"summary": "Barriers for holes were compared with 18 photoemission values from three groups, mostly of simple oxides on GaN. A change of insulator within one group's values was 0.63 eV off, against 1.03 eV for predicting no change, but among the metal oxides alone it was hardly better than predicting no change. Barriers for electrons failed the same check (1.6 eV off, no better than no change), and oxynitrides, the interface's own dipole and the other properties are unchecked.", "properties": {"barrier for holes": {"bar": "missed, with an error in a change of 0.63 eV, where 0.5 was allowed and predicting no change gives 1.03", "least_change_taken_as_resolved": "0.65 eV"}}, "failed": {"barrier for electrons": "an error in a change of 1.63 eV, against a bar of 0.50 and 1.60 for predicting no change"}}, "known_limit": "Against 12 measured cases on GaN and SiC, ten of this method's conduction edges were within about 0.8 eV, as often high as low. MgO's was about 3 eV too low, and that of an oxide of Al and Ti 1.5 eV too high. So a change in the barrier for electrons between insulators was no better than predicting none.", "caveats": ["By our own rule, a cell is partly crystallised if its cations' strongest Bragg peak is over half a perfect crystal's. Glassy ones have 0.15 to 0.4 of it, and some lie between.", "The hybrid's gaps of these glasses can miss those of real films by about 2 eV either way. Silica's is 9.9 eV against a measured 8.9 (Afanas'ev and Stesmans, 2000), and MgO's barriers on GaN are 2.3 eV for holes and 0.1 for electrons, against a measured 1.2 and 2.8 (Supardan and colleagues, 2019)."], "quench_ps": 13.8, "partly_crystallised": false, "density_g_cm3": 3.836, "optical_permittivity_zz": 3.024, "gap_ev": {"r2scan": 4.774, "hse06": 5.856, "dielectric_dependent_pbe0": 7.377, "dielectric_dependent_pbe0_with_vibrations": 6.958}, "cations": {"Si": {"anions_around": 4.0, "median_bond_angstrom": 1.632}, "Y": {"anions_around": 6.65, "median_bond_angstrom": 2.306}}, "largest_force_left_ev_angstrom": 0.033, "structure_from_learned_potential": {"lattice_angstrom": [[11.533, 0.0, 0.0], [0.0, 11.533, 0.0], [0.0, 0.0, 11.533]], "sites_fractional": [["O", 0.9383, 0.2305, 0.582], ["Si", 0.0643, 0.0047, 0.3179], ["O", 0.7434, 0.0084, 0.1354], ["O", 0.4577, 0.8376, 0.7963], ["Si", 0.2401, 0.2086, 0.7763], ["O", 0.6992, 0.4713, 0.8098], ["Si", 0.4287, 0.3964, 0.3769], ["O", 0.9044, 0.4342, 0.1151], ["O", 0.2629, 0.4527, 0.0236], ["Y", 0.8765, 0.4609, 0.9031], ["O", 0.3753, 0.6534, 0.9928], ["Y", 0.3774, 0.4747, 0.6666], ["O", 0.8047, 0.0827, 0.9209], ["Y", 0.2671, 0.8934, 0.8032], ["O", 0.8802, 0.8979, 0.4946], ["O", 0.6167, 0.8241, 0.9777], ["O", 0.551, 0.0333, 0.5817], ["Y", 0.6149, 0.4293, 0.9832], ["Si", 0.9787, 0.1956, 0.7091], ["O", 0.6135, 0.3646, 0.1555], ["O", 0.1547, 0.7726, 0.911], ["Si", 0.2049, 0.6249, 0.5484], ["Si", 0.6212, 0.8214, 0.4163], ["O", 0.7203, 0.6873, 0.7429], ["Y", 0.3598, 0.1021, 0.2786], ["O", 0.1183, 0.221, 0.6996], ["O", 0.9208, 0.2627, 0.8194], ["O", 0.0692, 0.443, 0.9064], ["Si", 0.267, 0.9608, 0.4788], ["Y", 0.7609, 0.9817, 0.6291], ["O", 0.7734, 0.3154, 0.3296], ["O", 0.9428, 0.654, 0.9406], ["Y", 0.037, 0.7722, 0.0699], ["O", 0.7021, 0.7743, 0.3116], ["O", 0.7431, 0.5261, 0.2583], ["Y", 0.3383, 0.7226, 0.3374], ["O", 0.165, 0.6888, 0.43], ["Y", 0.7939, 0.7738, 0.8883], ["O", 0.1708, 0.049, 0.2307], ["Y", 0.0309, 0.8249, 0.568], ["O", 0.7465, 0.5662, 0.0304], ["Si", 0.413, 0.0119, 0.0376], ["Y", 0.4159, 0.1681, 0.5907], ["O", 0.5699, 0.4121, 0.3713], ["O", 0.7322, 0.1884, 0.7216], ["O", 0.9269, 0.85, 0.765], ["O", 0.3236, 0.1152, 0.06], ["Y", 0.0879, 0.6237, 0.8176], ["Y", 0.9394, 0.2674, 0.2287], ["O", 0.3013, 0.0853, 0.7668], ["O", 0.5024, 0.7497, 0.4244], ["O", 0.2002, 0.2508, 0.9059], ["O", 0.725, 0.1199, 0.4809], ["Si", 0.6747, 0.5625, 0.7072], ["O", 0.5005, 0.0166, 0.9273], ["O", 0.1257, 0.9502, 0.4435], ["O", 0.5397, 0.5746, 0.6684], ["O", 0.4529, 0.4575, 0.8942], ["O", 0.7472, 0.5082, 0.5925], ["O", 0.0852, 0.0042, 0.9009], ["O", 0.4445, 0.7647, 0.1774], ["O", 0.407, 0.3574, 0.5114], ["O", 0.0057, 0.8881, 0.2589], ["Si", 0.8295, 0.5503, 0.1472], ["O", 0.3339, 0.9202, 0.3619], ["O", 0.945, 0.1195, 0.0956], ["Si", 0.1562, 0.3658, 0.9775], ["Y", 0.1327, 0.1087, 0.0498], ["Si", 0.3421, 0.758, 0.0822], ["O", 0.9282, 0.4328, 0.5048], ["O", 0.4805, 0.0069, 0.1596], ["O", 0.6618, 0.8262, 0.5487], ["O", 0.9915, 0.121, 0.3431], ["O", 0.1181, 0.3037, 0.0982], ["O", 0.9387, 0.5338, 0.7166], ["Si", 0.8899, 0.5429, 0.5844], ["Y", 0.8835, 0.7658, 0.3525], ["Si", 0.0157, 0.9568, 0.7888], ["Y", 0.7736, 0.3004, 0.5266], ["O", 0.1177, 0.9342, 0.6956], ["O", 0.6745, 0.921, 0.7889], ["O", 0.899, 0.8971, 0.0145], ["O", 0.9105, 0.6619, 0.1837], ["O", 0.6004, 0.955, 0.3663], ["O", 0.5029, 0.1583, 0.4034], ["O", 0.7442, 0.3006, 0.941], ["O", 0.0872, 0.3596, 0.3252], ["O", 0.9405, 0.0617, 0.7256], ["Si", 0.7858, 0.2032, 0.8504], ["Si", 0.8468, 0.0274, 0.0466], ["Si", 0.3435, 0.5333, 0.9297], ["Y", 0.4886, 0.7639, 0.6207], ["O", 0.359, 0.5158, 0.3349], ["O", 0.1421, 0.6934, 0.6537], ["O", 0.3304, 0.2958, 0.7173], ["O", 0.27, 0.551, 0.8132], ["O", 0.2826, 0.103, 0.4819], ["O", 0.3576, 0.3048, 0.2893], ["Si", 0.5979, 0.0692, 0.4517], ["Si", 0.5631, 0.9, 0.8694], ["O", 0.3375, 0.888, 0.0146], ["O", 0.3449, 0.6403, 0.5645], ["Si", 0.6738, 0.4016, 0.2736], ["Y", 0.6178, 0.8776, 0.1637], ["Y", 0.0874, 0.3353, 0.5063], ["Y", 0.2243, 0.4251, 0.2271], ["O", 0.9185, 0.6618, 0.5166], ["O", 0.3164, 0.8898, 0.5895], ["O", 0.1875, 0.485, 0.5666], ["O", 0.2247, 0.7257, 0.1548]]}, "structure_after_r2scan": {"lattice_angstrom": [[11.876, -0.136, -0.243], [-0.136, 11.132, 0.034], [-0.243, 0.034, 11.335]], "sites_fractional": [["O", 0.9135, 0.249, 0.6012], ["Si", 0.0753, 0.0247, 0.3304], ["O", 0.7854, 0.9577, 0.1789], ["O", 0.4524, 0.8349, 0.8127], ["Si", 0.2313, 0.2164, 0.7751], ["O", 0.6734, 0.4309, 0.7707], ["Si", 0.4494, 0.3962, 0.3805], ["O", 0.9057, 0.4461, 0.1041], ["O", 0.2583, 0.4688, 0.0189], ["Y", 0.8698, 0.4694, 0.8777], ["O", 0.3809, 0.6637, 0.9881], ["Y", 0.3831, 0.486, 0.6646], ["O", 0.7931, 0.0747, 0.9669], ["Y", 0.2688, 0.8952, 0.8099], ["O", 0.8713, 0.9197, 0.4871], ["O", 0.6193, 0.8221, 0.9933], ["O", 0.5372, 0.0113, 0.591], ["Y", 0.6097, 0.4276, 0.9589], ["Si", 0.9686, 0.2005, 0.7214], ["O", 0.5939, 0.356, 0.1327], ["O", 0.1558, 0.7665, 0.9054], ["Si", 0.2014, 0.599, 0.5204], ["Si", 0.628, 0.8086, 0.4298], ["O", 0.7525, 0.6437, 0.7653], ["Y", 0.3615, 0.11, 0.2844], ["O", 0.1055, 0.223, 0.7032], ["O", 0.9191, 0.2509, 0.8433], ["O", 0.064, 0.448, 0.8915], ["Si", 0.2655, 0.9658, 0.4914], ["Y", 0.7628, 0.9848, 0.6471], ["O", 0.7717, 0.3004, 0.2961], ["O", 0.9507, 0.6492, 0.9288], ["Y", 0.0479, 0.7594, 0.0602], ["O", 0.6909, 0.7586, 0.3185], ["O", 0.7344, 0.5195, 0.2321], ["Y", 0.3484, 0.7209, 0.3446], ["O", 0.186, 0.6155, 0.3776], ["Y", 0.7922, 0.7657, 0.9024], ["O", 0.1773, 0.0732, 0.246], ["Y", 0.0058, 0.8293, 0.5682], ["O", 0.7459, 0.5713, 0.006], ["Si", 0.4185, 0.0231, 0.0432], ["Y", 0.4185, 0.1738, 0.6036], ["O", 0.588, 0.391, 0.3621], ["O", 0.7295, 0.152, 0.7547], ["O", 0.921, 0.844, 0.7666], ["O", 0.3282, 0.1241, 0.065], ["Y", 0.0858, 0.6244, 0.7913], ["Y", 0.9502, 0.288, 0.2175], ["O", 0.2925, 0.0905, 0.777], ["O", 0.5056, 0.7489, 0.439], ["O", 0.1998, 0.261, 0.907], ["O", 0.7082, 0.1237, 0.5037], ["Si", 0.6734, 0.5516, 0.6903], ["O", 0.5075, 0.0219, 0.9364], ["O", 0.1282, 0.9506, 0.4547], ["O", 0.5465, 0.5983, 0.662], ["O", 0.4425, 0.4663, 0.8813], ["O", 0.7427, 0.5143, 0.5681], ["O", 0.0871, 0.0022, 0.9113], ["O", 0.4456, 0.769, 0.1842], ["O", 0.4427, 0.3645, 0.522], ["O", 0.017, 0.9108, 0.2599], ["Si", 0.8243, 0.5566, 0.1316], ["O", 0.3306, 0.9223, 0.3765], ["O", 0.9588, 0.1138, 0.1158], ["Si", 0.1515, 0.3791, 0.9741], ["Y", 0.1402, 0.1181, 0.0567], ["Si", 0.3449, 0.7604, 0.0845], ["O", 0.9155, 0.4341, 0.4705], ["O", 0.4883, 0.0191, 0.1682], ["O", 0.6725, 0.8177, 0.5642], ["O", 0.0126, 0.1447, 0.3721], ["O", 0.1141, 0.317, 0.0961], ["O", 0.9386, 0.5296, 0.6869], ["Si", 0.8832, 0.5474, 0.5534], ["Y", 0.8683, 0.8129, 0.322], ["Si", 0.0172, 0.949, 0.7972], ["Y", 0.7612, 0.3132, 0.4932], ["O", 0.1123, 0.9182, 0.7052], ["O", 0.6646, 0.8997, 0.7934], ["O", 0.9147, 0.8901, 0.0155], ["O", 0.8938, 0.6789, 0.1697], ["O", 0.6069, 0.949, 0.3771], ["O", 0.499, 0.1538, 0.4171], ["O", 0.75, 0.3064, 0.9495], ["O", 0.0902, 0.3716, 0.3215], ["O", 0.9436, 0.0572, 0.7306], ["Si", 0.7867, 0.1907, 0.8782], ["Si", 0.8649, 0.0096, 0.0758], ["Si", 0.3385, 0.5429, 0.922], ["Y", 0.4886, 0.7935, 0.628], ["O", 0.3969, 0.5234, 0.3355], ["O", 0.1206, 0.6764, 0.6009], ["O", 0.3199, 0.3025, 0.711], ["O", 0.266, 0.5656, 0.8012], ["O", 0.2819, 0.1128, 0.4936], ["O", 0.3586, 0.31, 0.3017], ["Si", 0.5888, 0.0602, 0.467], ["Si", 0.562, 0.8964, 0.8824], ["O", 0.3388, 0.8965, 0.0201], ["O", 0.332, 0.6466, 0.5545], ["Si", 0.67, 0.3885, 0.2466], ["Y", 0.6119, 0.877, 0.1776], ["Y", 0.0689, 0.3154, 0.4978], ["Y", 0.2289, 0.4551, 0.2488], ["O", 0.904, 0.6737, 0.4864], ["O", 0.3148, 0.8977, 0.6078], ["O", 0.196, 0.4575, 0.5581], ["O", 0.2321, 0.719, 0.1517]]}, "run_times": ["r²SCAN and HSE06 on the channel's crystal in our DFT code (8 atoms): 8 s on 16 vCPUs (Intel Xeon).", "melt, quench and vibrations of the glass with PET-MAD, 6 runs (110 atoms): 1,613 to 2,934 s each on 4 vCPUs (AMD EPYC).", "r²SCAN relaxation of the glass in our DFT code, 6 runs (110 atoms): 93 to 789 s each on 16 vCPUs (AMD EPYC, Intel Xeon).", "levels of the glass in our DFT code, once with HSE06 and twice with dielectric-dependent PBE0, 6 runs (110 atoms): 239 to 396 s each on 16 vCPUs (AMD EPYC, Intel Xeon).", "melt and quench of the insulator on the channel with PET-MAD, 10 runs (279 atoms): 650 to 1,751 s each on 16 vCPUs (AMD EPYC, Intel Xeon).", "r²SCAN relaxation of the stack in our DFT code, 10 runs (375 atoms): 175 to 555 s each on 16 vCPUs (AMD EPYC, Intel Xeon)."]}